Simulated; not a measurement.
{"formula": "AgAuCl4", "space_group": "C2/c", "property": "one free layer's structure and bands, and the energy to peel it off the crystal", "method": {"name": "r²SCAN+rVV10, with HSE06 for the gap that is marked so", "program": "dft", "known_error": "In our tests its exfoliation energies lay within the wide scatter of measurements for three crystals and 35% under the one measurement for a fourth, the gaps of 11 monolayers were on average a fifth narrower than tunnelling spectra give on a substrate (which itself narrows them), and the ionisation energies of three dichalcogenides were within 0.15 eV of the usual values on a substrate, so that with the narrow gaps their affinities came out 0.4 to 0.6 eV too large, while wide-gap BN's ionisation energy was 1.5 eV too small. Those tests were all without HSE06."}, "notes": ["The layer's other figures leave out spin–orbit coupling.", "The shortest contact between the crystal's layers is Cl–Cl.", "The layer was relaxed with about 14 Å of vacuum between its images, keeping its symmetry, and wasn't tested for distortions or unstable vibrations. Its cell is converged to about 0.3% by its stress, with any steps made between relaxations in fixed cells.", "The space group and the ground state are the bulk crystal's, as are the sizes of the errors in the later notes, though their warnings about the method hold for the layer too.", "The remaining notes are on the crystal's structure and ground state.", "r²SCAN+rVV10 puts Cu's and Ag's filled d levels too high, so such a compound's gap is typically 1 to 2 eV too narrow, and can close."], "caution": "Some of these results are doubtful; see the notes after them.", "values": {"exfoliation_energy_meV_per_Å2": 15.0, "exfoliation_energy_meV_per_atom": 65, "layer_band_gap_eV": 1.09, "layer_gap_is_direct": true, "layer_valence_top_at": "Γ", "layer_conduction_bottom_at": "Γ", "layer_band_gap_hse06_eV": 2.16, "layer_band_gap_with_spin_orbit_eV": 1.11, "layer_ionisation_energy_eV": 7.0, "layer_electron_affinity_eV": 5.91, "layer_magnetic_order": "none", "layer_thickness_between_outermost_nuclei_Å": 3.02, "layer_strain_when_freed_percent": {"least": -1.0, "greatest": -0.2}, "layer_spacing_in_the_crystal_Å": 5.48, "shortest_contact_between_layers_Å": 3.41}, "structure": {"free_layer": {"layer_group_in_its_standard_setting": "p2/b11", "cell": {"a": 3.985, "b": 13.01, "gamma": 90.0}, "columns": ["element", "x", "y", "height_Å"], "atoms": [["Ag", 0.0201, 0.75, 0.0], ["Ag", 0.9799, 0.25, 0.0], ["Au", 0.5, 0.0, 0.0], ["Au", 0.5, 0.5, 0.0], ["Cl", 0.1878, 0.0938, -1.512], ["Cl", 0.8122, 0.5938, -1.512], ["Cl", 0.4712, 0.859, -1.393], ["Cl", 0.5288, 0.359, -1.393], ["Cl", 0.4712, 0.641, 1.393], ["Cl", 0.5288, 0.141, 1.393], ["Cl", 0.1878, 0.4062, 1.512], ["Cl", 0.8122, 0.9062, 1.512]], "relaxed_in": "r²SCAN+rVV10"}, "bulk_crystal": {"cell": {"a": 12.405, "b": 4.024, "c": 13.041, "beta": 117.84}, "sites": [["Ag", "4e", 0, 0.4836, 0.25], ["Au", "4a", 0, 0, 0], ["Cl", "8f", 0.1206, 0.016, 0.4087], ["Cl", "8f", 0.1404, 0.3197, 0.6502]], "relaxed_in": "r²SCAN+rVV10", "starting_structure": "a measured one from the Crystallography Open Database"}}, "ground_state": {"method": "r²SCAN+rVV10", "program": "dft", "energy_above_hull_meV_per_atom": 0, "magnetic_order": "none"}, "notes_on_the_results": {"notes": ["Where the edges lie is less sure than the gap, since other valleys may come close.", "In HSE06, by the DFT code, at the same positions and without spin–orbit coupling, the layer's gap is 2.16 eV, direct or nearly so. The crystal's gap in HSE06 is 1.78 eV.", "In the DFT code's r²SCAN+rVV10, the layer's gap is 1.11 eV with spin–orbit coupling and 1.09 eV without."]}, "run_times": {"this_property": ["r²SCAN+rVV10 single point, 10 runs (12 atoms, 168 k-points): 11 to 18 s each on 16 vCPUs (AMD EPYC), summing to 2.2 min.", "r²SCAN+rVV10 single point, 3 runs (12 atoms, cell with vacuum): from 14 s (8 k-points) to 23 s (24 k-points) on 4 vCPUs (AMD EPYC), summing to 54 s.", "r²SCAN+rVV10 relaxation in a fixed cell, 5 runs (12 atoms, 24 k-points, cell with vacuum): from 9 s (4 steps) to 16 s (6 steps) on 16 vCPUs (AMD EPYC), summing to 62 s.", "r²SCAN+rVV10 single point with band energies, 4 runs (12 atoms, 12 k-points): from 10 s (bands at 14 k-points) to 17 s (bands at 37 k-points, cell with vacuum) on 16 vCPUs (AMD EPYC), summing to 52 s.", "HSE06 single point with band energies (12 atoms, 10 k-points, bands at 3 k-points, cell with vacuum): 32 s on 32 vCPUs (AMD EPYC).", "HSE06 single point with band energies (12 atoms, 64 k-points, bands at 1 k-point): 37 s on 16 vCPUs (AMD EPYC).", "r²SCAN+rVV10+SOC single point with band energies (12 atoms, 8 k-points, bands at 11 k-points, cell with vacuum): 33 s on 16 vCPUs (AMD EPYC).", "Together these used 1.8 vCPU-hours."]}}